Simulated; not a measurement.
{"what": "Modifying a surface, as before an etch: added F, on bare Cu(110)", "coverage": "8 F atoms in the cell, which is 11.2 per nm², or 1 for each (1×1) cell of the unreconstructed face", "series": "The coverage changes, through 1, 2, 4, 6, 8, 12 and 16 in the cell.", "method": "Plane-wave PAW DFT in our DFT code, with a smooth cutoff centred on 570 eV, a Γ-centred 3×5 mesh, a dipole correction, and Gaussian smearing of 0.2 eV, extrapolated to zero. Slabs and gases were relaxed in r²SCAN+rVV10. RPBE and rev-vdW-DF2 are single points on the r²SCAN+rVV10 structures and lattice, and of those only rev-vdW-DF2 has dispersion. The cell keeps the untreated lattice, so a modified layer can be strained. Energies have no zero-point, thermal or spin–orbit terms, and none is a barrier. Each slab's energy had a search for lower electronic states, spin-polarised ones included. Each gas is the lowest of a few shapes, in each functional's own lowest spin, which needn't be the measured ground state.", "starting_surface": "Cu₆₄, over 71.7 Å². The slab was cut from the bulk crystal, with 8 atomic layers. The lowest 3 are held at the bulk's places.", "search": "Basin hopping with short anneals, on the learned potentials PET-MAD-XS and PET-MAD-S (1.6), which have no spin, tried 12,383 structures, with the added atoms on the surface, in its bonds and beneath it. From the lowest, 400 more were tried on another learned potential. The lowest structures at a lower coverage (repeated at other sites) and with other added elements were also tried here, first on a learned potential. The surface's own atoms could move, but none was added or lost. A structure didn't count if a molecule had come off, if two like added atoms had bonded, if one lay among the held atoms, or if it stood over 6 Å above the starting top. DFT calculated 20 of them and relaxed 20, with PET-MAD-S choosing the optimiser's steps. DFT ranked them without spin, apart from the few that had a search for lower states, and then tried 18 of the others again with spin. The lowest in this cell needn't be the real surface's form, nor one that it can reach.", "known_errors": "This kind's check against measurements passed for structures, and missed for energies and levels. In r²SCAN+rVV10, 25 bond lengths of adatoms on metals, Si and Ge were off by a mean 1.3% (0.03 Å), and the commonest site was right in all 30 layers, though for I on Ni(100) the lowest structure was a rebuilt one, and not the measured overlayer. It overbound H, O, Cl and I on metals by a mean 12% of the bond to the free atom (0.41 eV in 14 cases, against a mark of 8%), and by 28% in the four with a halogen. On those 14, rev-vdW-DF2 erred by 12% and RPBE by 5%. They take the lowest calculated coverage, which can be below the measured one. In r²SCAN+rVV10, eight changes of a work function, ionisation energy or electron affinity were off by a mean 38% (0.51 eV, against a mark of 25%), and 11 of 12 measured signs were right. The largest error was 87% (2.6 eV), for O on diamond, where the search found a rebuilt layer that the real surface needn't have. Against nine measured enthalpies of reactions among main-group gases, the bare electronic energies were off by a mean 2% (0.16 eV) in r²SCAN+rVV10, 8% in RPBE, 5% in rev-vdW-DF2 and 2% in HSE06. Against four of tungsten's fluorides, which also lack spin–orbit coupling, r²SCAN+rVV10 overbound by a mean 7% (0.9 eV). Removal energies haven't been checked against measurements, and aren't etch rates. They can jump by several eV between coverages, with how well the hole heals. Of about 1,600 whose remaining atoms another calculation also reached, a fifth were over 10% lower with the rest in its lowest known form. RPBE's removal energies can be far below the others'. In one test each on Si, TiN and HfO₂, relaxing the slabs in RPBE at its own volume raised them by 1, 5 and 19% (up to 0.65 eV), which closed under a fifth of that difference. A second search, twice as hard and from another seed, ended over 0.05 eV a cell above or below the first in 3 of 78 plain overlayers, and in 33 of 76 rebuilt layers. Those 33 differed by a median 3% of the mean reaction energy (0.04 eV), and four by over 10%. On the same structures and one k-point, VASP differed from our DFT code by a mean 0.7% in both 173 reaction energies (0.01 eV) and 100 removal energies (0.03 eV). Lower structures can still have been missed. A rebuilt layer's shift of levels depends on the structure that its search ended in, which all the methods share. In 76 such layers a second search moved it by a mean 22% (0.24 eV) in r²SCAN+rVV10, and by up to 2 eV, with a change of sign. It moved 78 plain overlayers' shifts by a mean 4%, and seven of those by 0.05 to 0.5 eV.", "lowest_structure_in_r²SCAN+rVV10": "Back bonds broken in the cell: 11. Added atoms that lie beneath a neighbour: 0. Atoms other than H, N, O, S and halogens that lie over 1.2 Å from the starting places that they best match: 2 Cu (up to 4.5 Å; 1 lifted by over 1.5 Å, and at most 1.6). New bonds among the surface's own atoms: 4 Cu–Cu. A structure with no broken back bond, and no added atom beneath a neighbour, is within 0.01 eV for each added atom, which is too near to rank.", "reaction_energies_eV (negative is downhill)": [{"reaction": "1/2 F₂(g) → F(surface)", "mean_from_the_starting_surface": {"r²SCAN+rVV10": -3.14, "RPBE": -2.48, "rev-vdW-DF2": -2.8}, "methods_on_its_sign": "they agree", "mean_from_6_to_8_in_the_cell": {"r²SCAN+rVV10": -2.77, "RPBE": -2.11, "rev-vdW-DF2": -2.47}}, {"reaction": "F(g) → F(surface)", "mean_from_the_starting_surface": {"r²SCAN+rVV10": -4.0, "RPBE": -3.46, "rev-vdW-DF2": -3.98}, "methods_on_its_sign": "they agree"}, {"reaction": "HF(g) → F(surface) + 1/2 H₂(g)", "mean_from_the_starting_surface": {"r²SCAN+rVV10": -0.32, "RPBE": 0.22, "rev-vdW-DF2": -0.09}, "methods_on_its_sign": "they disagree, though the two with dispersion agree"}], "taking_off_an_atom": {"about": "The energy to take one atom of the surface into the gas, alone or with ligands from within 5 Å. PET-MAD-S ranked up to 12 unlike atoms that have enough within that reach, mostly with only their own and the nearest others, and DFT relaxed what the easiest of those left behind. That had no further search, so each value is an upper bound on its reaction's energy in this cell. A lone atom was taken from a modified site. Bonds and moves are net changes, since a like atom can drop into the hole. Only these products were tried.", "from_this_surface": [{"leaves_as": "Cu(g)", "its_unpaired_electrons_in_r²SCAN+rVV10": 1, "energy_eV": {"r²SCAN+rVV10": 4.16, "RPBE": 3.09, "rev-vdW-DF2": 3.62}, "methods_on_the_sign": "they agree", "bonds_cut": {"Cu–Cu": 5, "Cu–F": 2}, "net_bonds_gained_by_the_rest": {"Cu–F": -1}, "atoms_tried": 8, "largest_move_of_the_rest_Å": 1.24}, {"leaves_as": "CuF(g)", "its_unpaired_electrons_in_r²SCAN+rVV10": 0, "energy_eV": {"r²SCAN+rVV10": 3.61, "RPBE": 2.09, "rev-vdW-DF2": 2.91}, "methods_on_the_sign": "they agree", "bonds_cut": {"Cu–Cu": 5, "Cu–F": 3}, "net_bonds_gained_by_the_rest": {"Cu–F": -2}, "its_ligands": "It had 1 of its 1 ligand already.", "atoms_tried": 11, "largest_move_of_the_rest_Å": 0.56}, {"leaves_as": "CuF₂(g)", "its_unpaired_electrons_in_r²SCAN+rVV10": 1, "energy_eV": {"r²SCAN+rVV10": 3.39, "RPBE": 1.67, "rev-vdW-DF2": 2.78}, "methods_on_the_sign": "they agree", "bonds_cut": {"Cu–Cu": 5, "Cu–F": 4}, "its_ligands": "It had 2 of its 2 ligands already.", "atoms_tried": 11, "largest_move_of_the_rest_Å": 0.28, "with_the_rest_in_its_lowest_known_form": {"about": "Another calculation reached a lower structure of the remaining atoms, by taking Cu off the surface with added F (6 in the cell). Getting there from this one may take several hops, which weren't calculated.", "energy_eV": {"r²SCAN+rVV10": 3.19, "RPBE": 1.48, "rev-vdW-DF2": 2.64}}}], "from_the_starting_surface": [{"leaves_as": "Cu(g)", "its_unpaired_electrons_in_r²SCAN+rVV10": 1, "energy_eV": {"r²SCAN+rVV10": 4.51, "RPBE": 3.31, "rev-vdW-DF2": 3.91}, "methods_on_the_sign": "they agree", "bonds_cut": {"Cu–Cu": 7}, "atoms_tried": 3, "largest_move_of_the_rest_Å": 0.06}]}, "the_modified_layer": {"about": "All in r²SCAN+rVV10, as means over each group. For the surface's own atoms, two numbers are the values before and after the modification. Bonds are judged by distance. A back bond joins two of the starting surface's atoms, other than H and terminal groups, and counts as broken once it's 25% longer or another atom has gone into it. ICOHP (more negative for a stronger covalent bond, and not a bond energy) and the bond order ICOBI come from our DFT code's own, still provisional projection, and compare only between bonds of the same elements. Bader's charges are left out where their basins are in doubt. Löwdin's depend on the projection, and show only trends.", "added_atoms": [{"atoms": "7 F, bonded to 3 Cu", "height_over_those_Å": 1.22, "Bader_charge_e": -0.71, "Löwdin_charge_e": -0.65, "F–Cu": {"length_Å": 2.062, "range_Å": [1.82, 2.24], "ICOHP_eV": -1.15, "ICOBI": 0.13}}, {"atoms": "1 F, bonded to 2 Cu", "height_over_those_Å": 0.64, "Bader_charge_e": -0.71, "Löwdin_charge_e": -0.65, "F–Cu": {"length_Å": 1.9, "range_Å": [1.81, 1.99], "ICOHP_eV": -1.94, "ICOBI": 0.21}}], "lowest_and_highest_added_atom_over_the_starting_top_Å": [0.57, 1.76], "mean_distance_to_the_nearest_like_added_atom_Å": {"F": 2.98}, "the_surface's_atoms": [{"atoms": "5 Cu, bonded to 1 F of the added atoms", "rise_Å": -0.05, "Bader_charge_e": [-0.01, 0.2], "change_of_Löwdin_charge_e": 0.13, "back_bonds_an_atom": {"before": 11.0, "kept": 9.8, "broken": 1.2}, "kept_back_bonds": {"to": "Cu", "length_Å": [2.516, 2.522], "ICOHP_eV": [-0.83, -0.81], "ICOBI": [0.11, 0.112]}}, {"atoms": "5 Cu, bonded to 2 F of the added atoms", "rise_Å": 0.25, "Bader_charge_e": [0.0, 0.54], "change_of_Löwdin_charge_e": 0.45, "back_bonds_an_atom": {"before": 7.0, "kept": 5.6, "broken": 1.4, "new": {"Cu": 0.2}}, "kept_back_bonds": {"to": "Cu", "length_Å": [2.472, 2.517], "ICOHP_eV": [-0.92, -0.79], "ICOBI": [0.141, 0.125]}}, {"atoms": "1 lifted Cu, bonded to 2 F of the added atoms", "rise_Å": 1.58, "Bader_charge_e": [0.0, 0.79], "change_of_Löwdin_charge_e": 0.61, "back_bonds_an_atom": {"before": 7.0, "kept": 1.0, "broken": 6.0, "new": {"Cu": 4.0}}, "kept_back_bonds": {"to": "Cu", "length_Å": [2.518, 2.7], "ICOHP_eV": [-1.03, -0.33], "ICOBI": [0.161, 0.061]}}, {"atoms": "2 Cu, bonded to 3 F of the added atoms", "rise_Å": 0.06, "Bader_charge_e": [0.0, 0.49], "change_of_Löwdin_charge_e": 0.42, "back_bonds_an_atom": {"before": 7.0, "kept": 7.0, "new": {"Cu": 1.0}}, "kept_back_bonds": {"to": "Cu", "length_Å": [2.474, 2.532], "ICOHP_eV": [-0.93, -0.78], "ICOBI": [0.142, 0.121]}}], "broken_back_bonds_in_the_cell": 11}, "levels_eV": {"work_function_before_and_after": {"r²SCAN+rVV10": [4.54, 5.92], "RPBE": [4.3, 5.6], "rev-vdW-DF2": [4.73, 6.06]}, "its_change": {"r²SCAN+rVV10": 1.37, "RPBE": 1.3, "rev-vdW-DF2": 1.33}}, "other_structures": {"others_that_r²SCAN+rVV10_relaxed_to_within_0.01_to_0.2_eV_a_cell": 10, "some_with_other_sites_or_bonds (which needn't be the next lowest)": [{"r²SCAN+rVV10_energy_above_this_one_eV_a_cell": 0.01, "added_atoms": "8 F bonded to 3 Cu. Broken bonds of the surface's own: 0."}]}, "structure": {"about": "Relaxed in r²SCAN+rVV10, in Cartesian Å, and without its 32 deepest atoms.", "cell": [[10.07, 0.0, 0.0], [0.0, 7.121, 0.0], [0.0, 0.0, 28.0]], "added": ["F 8.81 7.07 12.49", "F 8.81 3.59 12.49", "F 3.77 4.34 12.36", "F 1.31 2.37 11.62", "F 6.24 2.37 11.62", "F 1.08 5.50 11.56", "F 6.47 5.50 11.56", "F 3.77 0.71 11.29"], "others": ["Cu 8.81 1.77 12.30", "Cu 3.77 6.07 11.73", "Cu 10.06 7.03 10.79", "Cu 7.56 7.03 10.79", "Cu 10.03 3.72 10.79", "Cu 7.59 3.72 10.79", "Cu 4.97 3.65 10.77", "Cu 2.58 3.65 10.77", "Cu 8.81 1.77 9.65", "Cu 1.25 1.74 9.59", "Cu 6.30 1.74 9.59", "Cu 3.78 1.73 9.58", "Cu 1.30 5.38 9.47", "Cu 6.25 5.38 9.47", "Cu 8.81 5.35 9.42", "Cu 3.78 5.35 9.41", "Cu 10.07 3.54 8.31", "Cu 7.55 3.54 8.31", "Cu 5.03 3.52 8.31", "Cu 2.52 3.52 8.31", "Cu 7.55 0.03 8.30", "Cu 0.01 0.03 8.30", "Cu 5.04 0.02 8.26", "Cu 2.52 0.02 8.26", "Cu 3.78 1.78 7.04", "Cu 1.26 1.78 7.04", "Cu 6.30 1.78 7.04", "Cu 8.81 1.79 7.03", "Cu 1.26 5.33 7.03", "Cu 6.29 5.33 7.03", "Cu 3.78 5.34 7.00", "Cu 8.81 5.35 6.99"]}, "run_times": ["r²SCAN+rVV10 relaxation of the starting surface in our DFT code, with other functionals' single points (64 atoms): 1,625 s on 16 vCPUs (AMD EPYC).", "r²SCAN+rVV10 relaxations of a gas in our DFT code, with other functionals' single points, 7 runs (1 to 3 atoms): 29 to 1,851 s each on 8 vCPUs (AMD EPYC, Intel Xeon).", "relaxations with the treatment undone, on the learned potential PET-MAD-S (1.6): 40 s on 32 vCPUs (AMD EPYC).", "r²SCAN+rVV10 relaxations of the surfaces that products leave behind, in our DFT code, with other functionals' single points, 2 runs (63 to 71 atoms): 877 to 9,288 s each on 32 vCPUs (AMD EPYC, Intel Xeon).", "basin hopping on the learned potentials PET-MAD-XS and PET-MAD-S (1.6), 2 runs (72 atoms): 1,221 to 1,373 s each on 16 vCPUs (AMD EPYC).", "random changes to structures, with no calculation, 2 runs: 4 to 5 s each on 4 vCPUs (AMD EPYC, Intel Xeon).", "relaxations with a learned potential, and not DFT, 4 runs (72 atoms): 2 to 38 s each on one shared H100.", "r²SCAN+rVV10 relaxations of a coverage's candidates in our DFT code, with other functionals' single points, 2 runs (72 atoms): 4,172 to 17,394 s each on 32 vCPUs (AMD EPYC, Intel Xeon)."]}